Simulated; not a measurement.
{"formula": "ZrS2", "space_group": "P6_3/mmc", "property": "Bader charges", "method": {"name": "r²SCAN+rVV10, with Bader's analysis of the density", "program": "our DFT code", "known_error": "In our tests on over 100 crystals, our DFT code's and VASP's mean charges of an element differed by 0.01 e in the median, and by about 0.3 e at most, in perchlorates, where our DFT code's match a calculation with all the electrons."}, "notes": ["A Bader charge is not an oxidation state: in a salt it's usually smaller, and in an alloy it also counts how the atoms share the space.", "Our own script averages the atoms' charges, and gives any maximum of the density on a bond between two like atoms of a non-metal or metalloid to those atoms.", "The remaining notes are on the crystal's structure and ground state.", "The gap in r²SCAN+rVV10 is typically 20 to 30% too narrow, by our tests."], "caution": "The crystal's structure or ground state is in some doubt; see the notes after the results.", "values": {"mean_charges_e": {"Zr": 2.19, "S": -1.1}, "mean_basin_volumes_Å3": {"Zr": 12.3, "S": 30.9}}, "structure": {"cell": {"a": 3.675, "c": 12.84}, "sites": [["Zr", "2a", 0, 0, 0], ["S", "4f", "1/3", "2/3", 0.1122]], "relaxed_in": "r²SCAN+rVV10", "starting_structure": "a calculated one from the Alexandria database"}, "ground_state": {"method": "r²SCAN+rVV10", "program": "our DFT code", "energy_above_hull_meV_per_atom": 26, "magnetic_order": "none"}, "notes_on_the_results": {"notes": ["The remaining notes are on the crystal's structure and ground state.", "The crystal lies 26 meV per atom above another structure of this formula, in space group P-3m1."]}, "run_times": {"this_property": ["Our DFT code, r²SCAN+rVV10 single point with Bader charges (6 atoms, 300 k-points): 7 s on 4 vCPUs (AMD EPYC)."]}}